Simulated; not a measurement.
{"formula": "Mg2Ag4Zn", "space_group": "Cmmm", "property": "orbital make-up of the electronic states", "method": {"name": "r²SCAN, with Löwdin's projections of the states", "program": "our DFT code", "known_error": "In our tests on 61 crystals, our DFT code and VASP agreed within 0.05 eV on a centre and 1 point on a share nine times in ten, but another choice of orbitals often changes a share by 10 to 60% of itself, and typically moves a centre by 0.1 eV, or by 0.3 for an early metal's d and 0.7 for a metal's p."}, "notes": ["Our DFT code projects the states on free atoms' orbitals, made orthogonal by Löwdin's method, and our own script averages over energy, so counts and shares are approximate.", "A shell's centre is the mean energy of the middle 80% of its filled states, over all its element's atoms, and its marks are the means around their 10% and 90% points. Its count includes its share of the bonds, so a formally empty shell has one too.", "In our tests against measurement (in arXiv:1505.05245 and arXiv:2007.11150), r²SCAN put the d states of Zn and Cd 1.6 to 3.2 eV too high.", "Energies are from the Fermi level, and states are counted down to −12 eV, or −17 for Zn 3d. A shell may have gaps between its marks, so its centre is a mean and needn't be a level. Weight in a distant band can pull a mark far out, and the centre too.", "Densities of states are of both spins, and are converged to about 5%, except beside narrow peaks and in dips. Those at the Fermi level are averaged over about 0.1 eV, so beside a steep edge they take in its tail."], "caution": "Some of these results are doubtful; see the notes after them.", "structure": {"cell": {"a": 7.654, "b": 8.088, "c": 4.183}, "sites": [["Mg", "4g", 0.2044, 0, 0], ["Ag", "4f", 0.25, 0.25, 0.5], ["Ag", "4i", 0, 0.2898, 0], ["Zn", "2c", 0.5, 0, 0.5]], "relaxed_in": "r²SCAN", "starting_structure": "a calculated one from the Alexandria database"}, "values": {"filled_shells": {"Ag 4d": {"electrons_per_atom": 9.9, "centre_eV": -5.2, "lower_mark_eV": -6.2, "upper_mark_eV": -4.2}, "Zn 3d": {"electrons_per_atom": 10.0, "centre_eV": -7.66, "lower_mark_eV": -7.8, "upper_mark_eV": -6.9}}, "states_at_the_fermi_level_per_eV_per_atom": 0.3, "mean_states_per_eV_per_atom_in_ranges_from_the_fermi_level": {"−1.5 to 0 eV": 0.3, "−0.3 to 0 eV": 0.29, "0 to 0.3 eV": 0.31, "0 to 1.5 eV": 0.27}, "shares_at_the_fermi_level_percent": {"Ag 4d": 7, "the rest": 92}, "states_at_the_fermi_level_per_eV_per_atom_of_its_element": {"Ag 4d": 0.039, "Zn 3d": 0.004}}, "ground_state": {"method": "r²SCAN", "program": "our DFT code", "energy_above_hull_meV_per_atom": 97, "magnetic_order": "none"}, "notes_on_the_results": {"notes": ["Within 1.5 eV of the Fermi level the density of states, per eV and atom and averaged over about 0.1 eV, is highest (0.35) at −0.55 eV. Within 1.5 eV of the Fermi level it is lowest (0.25) at +0.60 eV.", "The rest of the states lies in shells that aren't named, such as most elements' outer s, or in no orbital, as between the atoms. At the Fermi level it is so large that the named shells are a poor description. Most metals' empty p shells aren't projected on, so their neighbours' counts and shares take in part of that weight."]}, "run_times": {"this_property": ["Our DFT code, r²SCAN single point with density of states (7 atoms, 441 k-points, 2,304-point k-mesh for the density of states): 16 s on 16 vCPUs (AMD EPYC)."]}}